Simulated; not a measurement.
{"formula": "Pb", "space_group": "Im-3m", "property": "optical response and colour of a metal", "method": {"name": "r²SCAN", "program": "dft", "known_error": "In our tests on 21 metals, its reflectance near 633 nm missed the measured one by 4 percentage points in the median, but by 19 to 28 in copper, TiN and AuAl₂, and in an earlier test by 38 in VN."}, "notes": ["The spectrum is that of independent particles, without local fields or spin–orbit coupling. The free electrons' damping isn't calculated, but taken as 0.1 eV. The transitions between bands are smeared by 0.1 eV, and their lifetimes, which would smooth peaks and dips, are left out.", "A reflectance is a flat surface's at normal incidence, and the colour is that of its mirror reflection in daylight. They and ε are means over polarisations. The film is free-standing and has that mean ε, and the sunlight is AM1.5G. The sphere is far smaller than the wavelength, and a value for a range is a mean over photon energy. The dip is the lowest clear local minimum from 390 to 750 nm, and its place is only rough.", "The lowest plasmon is taken as the first energy at which ε₁ rises through zero with an ε₂ under 2, or under 5 if that zero is sharp. The strongest peak of energy loss can lie far higher. Over 8 eV ε₁ often grazes zero, so the plasmon can be many eV wide, and another zero could have counted. Its energy hasn't been tested against measurement."], "values": {"unscreened_plasma_energy_of_free_electrons_eV": 9.81, "lowest_plasmon_eV": 12.19, "interband_onset_eV": null, "reflectance_percent": {"450 nm": 71, "550 nm": 65, "633 nm": 74, "650 nm": 76}, "permittivity_at_633_nm": {"ε1": -16, "ε2": 15}, "dip_in_reflectance": {"wavelength_nm": 530, "reflectance_percent": 64}, "interband_ε2": {"0.5 eV": 17, "0.75 eV": 14, "1 eV": 17, "1.25 eV": 17, "1.5 eV": 14, "2 eV": 14, "3 eV": 15, "5 eV": 1.5}, "plasmonic_quality_−ε1/ε2_at_633_nm": 1.1, "colour_CIELAB": {"L*": 86, "a*": 6, "b*": -3, "C*": 7}, "sunlight_absorbed_by_an_opaque_piece_percent": 19, "daylight_through_a_10_nm_film_percent": 22, "absorption_of_a_small_sphere_in_water_um2_per_um3": {"400 to 700 nm": 11, "700 to 1350 nm": 1.8}, "mean_interband_ε2_from_800_to_2500_nm": 16}, "measured": ["Measured on Pb (Fm-3m): plasma energy 7.36 eV (Drude fit by eye to infrared optical constants)."], "structure": {"cell": {"a": 3.957}, "sites": [["Pb", "2a", 0, 0, 0]], "relaxed_in": "r²SCAN", "starting_structure": "a calculated one from the Materials Project"}, "ground_state": {"method": "r²SCAN", "program": "dft", "energy_above_hull_meV_per_atom": 42, "magnetic_order": "none"}, "notes_on_the_results": {"notes": ["With the transitions between bands, the lowest plasmon lies at 12.19 eV, where the mean ε₁ rises through zero and ε₂, with the free electrons' part, is 0.56.", "Up to 8 eV, the mean ε₂ of the transitions between bands has local peaks of 17 at 1.1 eV, 21 at 2.5 eV and 2.3 at 5.5 eV. It is already over 1 at 0.3 eV, the lowest energy that is looked at, so no onset is given. A clear window, in which it stays under 1 just above the plasmon, is looked for only where the plasmon lies under 5 eV.", "The absorption of a small sphere of it in water has no strong, clear peak between 0.5 and 5 eV, but rises to 150 μm² per μm³ by 5 eV. The sphere's plasmon needs ε₁ near −3.5 and a small ε₂.", "The remaining notes are on the crystal's structure and ground state.", "The crystal lies 42 meV per atom above another structure of this formula, a measured one (COD 1531228) in space group Fm-3m."]}, "run_times": {"this_property": ["r²SCAN single point with independent-particle optics (1 atom, 13×13×13 k-mesh, 19 bands, k·p interpolation between the k-points): 14 s on 4 vCPUs (AMD EPYC)."]}}